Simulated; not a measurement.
{"subject": "a clean grain boundary", "material": "Rh (fcc)", "boundary": "Σ9 (552)/(-1-12)[1-10] asymmetric tilt boundary", "method": "Plane-wave PAW DFT in our DFT code, at 0 K, without vibrations or spin–orbit coupling. The cell is a periodic bicrystal of 127 atoms, with two equivalent boundaries about 17 Å apart. r²SCAN relaxed its atoms (to 0.01 eV/Å, from a shaken start in place of the program's test for saddles) and its third vector, with the other two held at r²SCAN's bulk lattice. The boundary's energy is the bicrystal's excess over the perfect crystal, on the same k-points in the plane. The work of separation is the energy to part one boundary into two faces in the same repeat, so it has no plastic work and no larger reconstruction. The faces are as the cut leaves them, and may keep part of the boundary. r²SCAN relaxed the faces on a coarser mesh, and their energy is on the bicrystal's. The values in PBEsol and RPBE are single points on r²SCAN's structures, scaled evenly to each method's own bulk volume. The bicrystal's mesh has 64 k-points, a Gaussian smearing of 0.15 eV is extrapolated to none, and the smooth cutoff's middle is 450 eV in r²SCAN, 450 eV in PBEsol and 450 eV in RPBE. The search for lower electronic states was on for these energies.", "search": "Potentials only proposed the structures. 2,121 trials, many with annealing, varied the grains' slide and the boundary's number of atoms, in repeats of up to 2 coincidence cells. Most ran on the learned potential NEP89, and the learned potential PET-MAD ranked the best. The first two searches, which were independent, ended on the same energy. r²SCAN relaxed 3 candidates, and this is the lowest that ended soundly, or the simplest within 0.003 J/m² plus 0.7% of it. The cut is the weakest that the potential found among 74 flat and wavy ones, with the two weakest compared in r²SCAN.", "lab_check": "This sort missed its lab check, of clean boundaries in metals. The median of three of our higher-energy boundaries stood for a polycrystal. The energies were measured hot, and ours are at 0 K. Works of separation are unchecked.", "our_tests": "These are of samples from all our crystals. Of 62 boundaries searched again, about three times as long and from other seeds, 4 fell by 3 to 5% in energy and no other by over 1%. In 30, grains 1.7 times as thick changed the energy by 1.3% on average (at most 6.5%), and the excess volume by 0.03 Å (10% of its mean). Relaxing 13 again, with no symmetry and the program's own tolerances and test for saddles, left 12 within 0.5%, while one grain of the other transformed. On six, VASP's r²SCAN was within 3% of our DFT code's in the work of separation, and in the energy within 4%, or 0.003 J/m² for a twin of 0.02.", "geometry": {"disorientation_deg": 38.9, "lower_grain's_directions": {"x": "[1-10]", "y": "[11-5]"}, "r²SCAN_lattice_constants_A": [3.801, 3.801, 3.801], "in_series": ["the misorientation of the (114) twin, on other planes through [1-10], at 54.7° (the plane's inclination to (114))"]}, "boundary_energy_J_m2": {"r²SCAN": 1.307, "PBEsol": 1.458, "RPBE": 1.184}, "work_of_separation_J_m2": {"r²SCAN": 3.88, "PBEsol": 4.18, "RPBE": 3.02}, "agreement": "The methods agree on the sign of the boundary's energy, and span 21% of r²SCAN's value. The methods agree on the sign of the work of separation, and span 30% of r²SCAN's value.", "r²SCAN_plain_faces": {"about": "r²SCAN relaxed the perfect crystal's slab, 14 Å thick or more and in its smallest repeat, at the flat cut on this plane that the potential found weakest. Where the grains' planes differ, it's the mean of their two slabs. The work to those faces is the work of that cleaving less the boundary's energy.", "work_of_cleaving_the_perfect_crystal_J_m2": 5.18, "work_of_separation_to_those_faces_J_m2": 3.87}, "r²SCAN_form": {"about": "A bond joins atoms within 3.24 Å. An atom is disturbed if its nearest shells, of twelve or more atoms, lie, as a root mean square, over a tenth of the shortest bond from their places in either grain. A hole's radius is the distance from its middle to the nearest nucleus. Counts are for one boundary.", "excess_volume_A3_per_A2": 0.25, "repeat_in_coincidence_cells": 1, "repeat's_area_A2": 53.1, "the_boundary's_plane_is": "no mirror or glide plane", "disturbed_atoms_per_nm2": 39.6, "net_bonds_missing_per_nm2": 22.6, "bonds_cut_in_separation_per_nm2": 37.7, "shortest_distances_A": {"bicrystal": {"Rh–Rh": 2.38}, "bulk": {"Rh–Rh": 2.69}}, "roomiest_hole's_radius_A": {"bicrystal": 2.09, "bulk": 1.9}}, "r²SCAN_sites": {"about": "The 12 most disturbed of the boundary's unlike sites, and then the bulk's.", "columns": ["element", "height_over_the_boundary_A", "in_each_repeat", "bonds", "shortest_bond_A", "mean_bond_A", "voronoi_volume_A3", "bader_charge_e"], "rows": [["Rh", 0.07, 1, 10, 2.61, 2.65, 14.6, 0.02], ["Rh", -0.62, 1, 10, 2.5, 2.69, 15.1, 0.04], ["Rh", -0.78, 1, 10, 2.5, 2.61, 13.8, 0.0], ["Rh", 0.01, 1, 10, 2.63, 2.67, 14.9, -0.01], ["Rh", 0.09, 1, 13, 2.69, 2.82, 15.5, -0.02], ["Rh", 1.19, 1, 11, 2.6, 2.65, 13.9, -0.02], ["Rh", 1.13, 1, 10, 2.57, 2.65, 14.6, 0.0], ["Rh", -2.26, 1, 12, 2.58, 2.69, 13.7, -0.03], ["Rh", 1.85, 1, 11, 2.63, 2.67, 14.3, -0.02], ["Rh", 1.91, 1, 11, 2.61, 2.65, 13.9, -0.01], ["Rh", -1.17, 1, 10, 2.38, 2.64, 14.2, 0.0], ["Rh", 1.21, 1, 10, 2.38, 2.65, 14.5, 0.01], ["Rh", "bulk", null, 12, 2.69, 2.69, 13.7, 0.0]]}, "r²SCAN_other_forms": [{"repeat_in_coincidence_cells": 1, "boundary_energy_J_m2": 1.365, "excess_volume_A3_per_A2": 0.26}, {"repeat_in_coincidence_cells": 1, "boundary_energy_J_m2": 1.389, "excess_volume_A3_per_A2": 0.31}], "r²SCAN_structure": {"about": "The relaxed bicrystal, in Cartesian Å. One boundary lies at z = 16.67, and the other at about -1.", "cell": [[2.687, 0.0, 0.0], [0.0, 19.749, 0.0], [-1.344, 7.874, 33.349]], "atoms": ["Rh 1.34 11.59 0.04", "Rh 0.00 5.80 0.45", "Rh 1.34 0.26 0.67", "Rh 0.00 13.77 0.92", "Rh 1.34 7.97 1.26", "Rh 0.00 2.29 1.60", "Rh 1.34 16.07 1.69", "Rh 0.00 10.22 1.96", "Rh 0.00 18.31 2.30", "Rh 1.34 4.45 2.34", "Rh 1.34 12.39 2.74", "Rh 0.00 6.59 3.10", "Rh 1.34 20.47 3.28", "Rh 0.00 14.61 3.49", "Rh 1.34 8.78 3.81", "Rh 0.00 2.93 4.13", "Rh 1.34 16.86 4.21", "Rh 0.00 10.96 4.55", "Rh 1.34 5.12 4.91", "Rh 0.00 19.01 5.07", "Rh 1.34 13.17 5.30", "Rh 0.00 7.31 5.64", "Rh 1.34 1.45 5.88", "Rh 0.00 15.38 6.04", "Rh 1.34 9.51 6.39", "Rh 0.00 3.65 6.69", "Rh 1.34 17.55 6.85", "Rh 0.00 11.71 7.14", "Rh 1.34 5.84 7.48", "Rh 0.00 19.75 7.67", "Rh 1.34 13.91 7.86", "Rh 0.00 8.04 8.21", "Rh 1.34 2.19 8.49", "Rh 0.00 16.10 8.65", "Rh 1.34 10.24 8.95", "Rh 0.00 4.37 9.30", "Rh 1.34 18.30 9.46", "Rh 0.00 12.44 9.70", "Rh 1.34 6.58 10.04", "Rh 0.00 20.48 10.27", "Rh 1.34 14.63 10.43", "Rh 0.00 8.79 10.79", "Rh 1.34 2.89 11.13", "Rh 0.00 16.82 11.21", "Rh 1.34 10.96 11.53", "Rh 0.00 5.14 11.85", "Rh 1.34 19.03 12.06", "Rh 0.00 13.16 12.24", "Rh 1.34 7.36 12.60", "Rh 1.34 15.30 13.01", "Rh 0.00 21.19 13.04", "Rh 0.00 9.53 13.38", "Rh 1.34 3.68 13.65", "Rh 0.00 17.46 13.74", "Rh 1.34 11.78 14.08", "Rh 0.00 5.98 14.42", "Rh 1.34 19.49 14.67", "Rh 0.00 13.95 14.89", "Rh 1.34 8.15 15.30", "Rh 1.34 16.14 15.51", "Rh 0.00 10.38 15.88", "Rh 0.00 3.87 15.89", "Rh 0.00 21.12 16.06", "Rh 1.34 12.53 16.68", "Rh 1.34 5.94 16.74", "Rh 0.00 18.24 16.77", "Rh 1.34 9.33 17.81", "Rh 1.34 22.59 17.86", "Rh 1.34 15.99 17.88", "Rh 0.00 20.35 18.51", "Rh 0.00 13.83 18.53", "Rh 0.00 7.21 18.59", "Rh 1.34 11.59 19.22", "Rh 1.34 18.21 19.23", "Rh 1.34 5.03 19.29", "Rh 0.00 9.43 20.08", "Rh 0.00 22.59 20.12", "Rh 0.00 16.01 20.13", "Rh 1.34 20.38 20.83", "Rh 1.34 13.80 20.86", "Rh 1.34 7.23 20.90", "Rh 0.00 11.62 21.59", "Rh 0.00 18.19 21.61", "Rh 0.00 24.79 21.63", "Rh 1.34 9.43 22.42", "Rh 1.34 22.58 22.43", "Rh 1.34 16.01 22.44", "Rh 0.00 20.39 23.16", "Rh 0.00 13.81 23.18", "Rh 0.00 7.24 23.20", "Rh 1.34 11.62 23.92", "Rh 1.34 18.20 23.94", "Rh 1.34 24.78 23.94", "Rh 0.00 22.59 24.75", "Rh 0.00 9.42 24.75", "Rh 0.00 16.00 24.77", "Rh 1.34 20.38 25.49", "Rh 1.34 13.81 25.51", "Rh 1.34 7.23 25.53", "Rh 0.00 11.62 26.25", "Rh 0.00 24.79 26.26", "Rh 0.00 18.19 26.27", "Rh 1.34 22.58 27.06", "Rh 1.34 9.43 27.08", "Rh 1.34 16.01 27.10", "Rh 0.00 20.39 27.79", "Rh 0.00 13.82 27.83", "Rh 0.00 7.24 27.86", "Rh 1.34 11.61 28.56", "Rh 1.34 24.78 28.57", "Rh 1.34 18.20 28.61", "Rh 0.00 22.60 29.40", "Rh 0.00 9.41 29.46", "Rh 0.00 16.03 29.47", "Rh 1.34 20.41 30.10", "Rh 1.34 13.79 30.16", "Rh 1.34 7.27 30.18", "Rh 0.00 11.63 30.81", "Rh 0.00 24.78 30.83", "Rh 0.00 18.29 30.88", "Rh 1.34 9.38 31.92", "Rh 0.00 21.68 31.95", "Rh 0.00 15.09 32.01", "Rh 1.34 26.25 32.63", "Rh 1.34 23.76 32.80", "Rh 1.34 17.24 32.81", "Rh 0.00 11.48 33.18"]}, "notes_on_the_results": {"doubts": ["In r²SCAN the cleaved cell is spin-polarised."]}, "run_times": ["search for the boundary's low forms, on the learned potential NEP89 (in LAMMPS) and the learned potential PET-MAD, 2 runs: 1,294 to 1,404 s each on 16 vCPUs (AMD EPYC, Intel Xeon).", "r²SCAN relaxation of the bulk, in our DFT code (1 atoms): 15 s on 16 vCPUs (AMD EPYC).", "r²SCAN relaxation of one form of the boundary, with single points of it and of the perfect crystal, in our DFT code, 3 runs (124 to 127 atoms): 823 to 1,317 s each on 16 vCPUs (AMD EPYC, Intel Xeon).", "r²SCAN single points of the bicrystal and the perfect crystal, in our DFT code (127 atoms): 5,688 s on 32 vCPUs (Intel Xeon).", "search for the weakest cut, on the learned potential PET-MAD (127 atoms): 198 s on 16 vCPUs (AMD EPYC).", "r²SCAN relaxation and single point of the cleaved cell, in our DFT code, 2 runs (127 atoms): 9,500 to 18,846 s each on 32 vCPUs (AMD EPYC, Intel Xeon).", "PBEsol relaxation of the bulk, in our DFT code (1 atoms): 12 s on 16 vCPUs (AMD EPYC).", "PBEsol single points of the bicrystal and the perfect crystal, in our DFT code (127 atoms): 114 s on one H100.", "PBEsol single point of the cleaved cell, in our DFT code (127 atoms): 36 s on one H100.", "RPBE relaxation of the bulk, in our DFT code (1 atoms): 13 s on 16 vCPUs (AMD EPYC).", "RPBE single points of the bicrystal and the perfect crystal, in our DFT code (127 atoms): 130 s on one H100.", "RPBE single point of the cleaved cell, in our DFT code (127 atoms): 52 s on one H100.", "r²SCAN single points of the bicrystal and the perfect crystal, in our DFT code, 2 runs (124 to 126 atoms): 181 to 218 s each on one H100.", "search for the perfect crystal's weakest flat cut, on the learned potential PET-MAD (55 atoms): 44 s on 8 vCPUs (AMD EPYC).", "r²SCAN relaxation and single point of the cleaved cell, in our DFT code (55 atoms): 8,408 s on 16 vCPUs (Intel Xeon).", "r²SCAN relaxation and single point of the cleaved cell, in our DFT code (19 atoms): 882 s on 8 vCPUs (AMD EPYC 9755)."]}